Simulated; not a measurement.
{"formula": "Zr2Cu3Al", "space_group": "P6_3/mmc", "property": "relaxed structure and formation energy", "method": {"name": "r²SCAN", "program": "dft", "known_error": "On alloys and other crystals with few anions or none in our tests, it missed measured formation enthalpies by 0.05 eV per atom and volumes by 1.5% on average. Its competing phases and elements may have used any of our builds. Put on one zero, their energies agreed within 0.13 meV per atom in nine of ten, but about one magnetic run in fifty ended in another state."}, "notes": ["A learned potential took the relaxation's first steps, and DFT finished it. No distortion of lower symmetry was looked for, except any that an order of spins or orbitals brings, so the crystal may be unstable against one.", "The hull is built from a list of measured and predicted phases of these elements, in the same method. Most of those were relaxed by a learned potential and then loosely by DFT, which in a few left the potential's cell as it was.", "In our tests the cohesive energies of 22 transition metals missed by 0.4 eV per atom on average, and a compound carries its elements' errors in proportion.", "The states at the Fermi level are averaged over about 0.1 eV.", "The formation energy is relative to ω-Zr (lower in r²SCAN than its usual form), fcc Cu and fcc Al.", "Our list of phases has no other structure of this formula, so none was compared.", "r²SCAN can give a metal moments that are too large, or that the real one lacks, and can choose the wrong order."], "structure": {"cell": {"a": 5.169, "c": 8.135}, "sites": [["Zr", "4f", "1/3", "2/3", 0.0594], ["Cu", "6h", 0.8301, 0.6602, 0.25], ["Al", "2a", 0, 0, 0]], "relaxed_in": "r²SCAN", "before_relaxation": {"source": "a calculated one from the Alexandria database", "space_group": "P6_3/mmc", "cell": {"a": 5.199, "c": 8.179}, "sites": [["Zr", "4f", "1/3", "2/3", 0.0568], ["Cu", "6h", 0.83, 0.66, 0.25], ["Al", "2a", 0, 0, 0]]}}, "values": {"formation_energy_eV_per_atom": -0.301, "energy_above_hull_meV_per_atom": 27, "cohesive_energy_eV_per_atom": 4.74, "band_gap_eV": 0.0, "states_at_fermi_level_per_eV_per_atom": 0.65, "unenhanced_sommerfeld_coefficient_mJ_per_K2_per_mol_of_atoms": 1.54, "density_g_per_cm3": 7.06, "volume_Å3_per_atom": 15.68, "magnetic_order": "ferromagnetic", "kind_of_order_is_decided_in_this_method": true, "net_moment_μB_per_formula_unit": 2.34, "dimensions_of_bonding": 3, "is_polar": false, "nearest_neighbours_Å": {"Cu–Cu": 2.53, "Cu–Al": 2.54, "Zr–Cu": 2.91}, "neighbours": {"Zr": "9 Cu (3 at 2.91 and 6 at 3.01 Å), 3 Al at 3.02 Å and 4 Zr (1 at 3.10 and 3 at 3.14 Å)", "Cu": "4 Cu (2 at 2.53 and 2 at 2.63 Å), 2 Al at 2.54 Å and 6 Zr (2 at 2.91 and 4 at 3.01 Å) [icosahedron]", "Al": "6 Cu at 2.54 Å and 6 Zr at 3.02 Å [icosahedron]"}, "lowest_mixture_of_other_formulas": [{"formula": "ZrCuAl", "space_group": "P-62m", "share_of_atoms": 0.5, "formation_energy_eV_per_atom": -0.475, "structure_is_from": "Alexandria"}, {"formula": "Zr3Cu8", "space_group": "Pnma", "share_of_atoms": 0.282, "formation_energy_eV_per_atom": -0.181, "structure_is_from": "the Materials Project"}, {"formula": "Zr7Cu10", "space_group": "Cmce", "share_of_atoms": 0.218, "formation_energy_eV_per_atom": -0.183, "structure_is_from": "the Materials Project"}], "energy_above_that_mixture_meV_per_atom": 27}, "notes_on_the_results": {"notes": ["The relaxed crystal is itself among the listed phases, one from Alexandria."]}, "run_times": {"relaxation_and_ground_state": ["The learned potential PET-MAD, first guess at the structure, which DFT may not use (12 atoms): 14 s on 4 vCPUs (AMD EPYC).", "r²SCAN single point, 4 runs (12 atoms): from 10 s (320 k-points, light settings) to 34 s (320 k-points, spin-polarised, light settings) on 4 vCPUs (AMD EPYC), summing to 72 s.", "r²SCAN single point, 7 runs (spin-polarised): from 10 s (12 atoms, 320 k-points, light settings) to 2.0 min (48 atoms, 80 k-points, light settings) on 16 vCPUs (AMD EPYC), summing to 4.2 min.", "r²SCAN relaxation, 2 runs (spin-polarised, 5 steps): 15 s (12 atoms, 320 k-points) and 30 s (24 atoms, 108 k-points) on 16 vCPUs (AMD EPYC).", "r²SCAN single point (12 atoms, 320 k-points, spin-polarised, light settings): 1.9 min on 4 vCPUs (AMD EPYC).", "r²SCAN single point (24 atoms, 160 k-points, spin-polarised, light settings): 50 s on 16 vCPUs (AMD EPYC).", "r²SCAN single point with band energies (12 atoms, 600 k-points, bands at 125 k-points, spin-polarised): 20 s on 16 vCPUs (AMD EPYC).", "Together these used 1.9 vCPU-hours."]}}